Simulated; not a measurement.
{"fragment": "CHCCHC", "formula": "C4H2", "face": "Ru(10-11)", "about": "Part of a network of reactions for the thermal atomic layer deposition of Ru on itself. The slab was cut from the crystal at rev-vdW-DF2's lattice (a = 2.711, c = 4.276 Å), and is 6.5 Å thick, with its lowest 50% of atoms held. In rev-vdW-DF2 its surface energy is 10% above that of the lowest face that was tried, (0001). In rev-vdW-DF2's tests of this slab with Cl, CO and an adatom, a finer k-mesh than the energies' moved an energy of adsorption by up to 0.02 eV (1.0%), a wider cell (where the site was the same) by 0.008 eV (0.4%), and more held layers by 0.09 eV (4.8%), where the percentages are of those energies' mean size.", "method": "Plane-wave PAW DFT. rev-vdW-DF2 made the structures and vibrations, from starts that learned potentials proposed, and r²SCAN+rVV10, optB88-vdW and RPBE are single points on those structures. optB88-vdW is close kin to rev-vdW-DF2, so their agreement shows little, and RPBE has no dispersion, so it binds large fragments too weakly. A star marks what is adsorbed. Each fragment is alone in its cell on a clean face, where a film that grows is crowded and rough. Energies are electronic, with no zero-point energy unless they say so. The slab is Ru56, with its lowest 28 atoms held, in a cell of 0.93 nm² by 22.5 Å, with a dipole correction. Its k-mesh is 2×2 shifted for structures and 3×3 for energies, which are extrapolated from a Gaussian smearing of 0.2 eV. Each energy had a search for lower electronic states. rev-vdW-DF2's also tested for a magnet, and the other methods have spin only where it found one. Free molecules and solids were relaxed in rev-vdW-DF2 too, in cells and meshes of their own, and each method has one cutoff for them and the slab. Atoms count as bonded within 1.22 times the sum of their covalent radii plus 0.1 Å, and hollows of different stacking aren't told apart. Wavenumbers are with the slab held still, so by the reduced mass the stretch of a bond to one of its atoms is too low, by up to about half where that atom is much the lighter.", "search": "The learned potential PET-MAD relaxed 112 starts, which were made by docking it at random sites. It then tried 64 changes to the lowest. Another learned potential relaxed 144 more starts. DFT relaxed 5 of the proposed structures.", "known_errors": ["Against 9 binding energies of H, O and small molecules on Ru, Rh and Ir, derived from measurements, the mean absolute error was 0.33 eV (29% of the mean size) in rev-vdW-DF2, 0.49 (43%) in r²SCAN+rVV10, 0.33 (29%) in optB88-vdW and 0.29 (25%) in RPBE. In rev-vdW-DF2, all of them were too strong. RPBE's error is mostly that of NH₃ and two alkanes, which it binds too weakly or not at all. In rev-vdW-DF2, 7 differences between them of over 0.2 eV (0.61 on average) were 25% off, and 100% had the right sign. So rev-vdW-DF2 missed our pass mark (0.2 eV and 25%, with differences under 50% off and 85% right in sign). Trends between faces are barely tested. No measured case had a halogen, a precursor or a large ligand, or was on Mo or a compound.", "A random 75 early fragments were searched again, about three times as hard and from another seed. In rev-vdW-DF2 that found a state over 0.1 eV lower (3% of a mean formation energy) in 6 of them, by at most 0.8 eV. The larger ones among them had had about 50 to 65 starts on PET-MAD, where later ones have 112."], "first_starts_that_became_something_else_on_PET-MAD": {"[CH]1[C]2[CH][C]12*": 1}, "formation_energy_eV": {"reaction": "4 CH4(g) → CHCCHC* + 7 H2(g)", "rev-vdW-DF2": 3.28, "r²SCAN+rVV10": 3.67, "optB88-vdW": 3.48, "RPBE": 4.72, "range": "1.44 eV, 38% of their mean size (0.39 eV without RPBE)", "signs": "agree"}, "in_rev-vdW-DF2": {"bonded": "C to 4 Ru; C to 1 Ru; C to 2 Ru (×2)", "bonds_to_the_slab_Å": {"C1–Ru(s)": [2.1, 2.12, 2.17, 2.26], "C2–Ru(s)": [2.23], "C4–Ru(s)": [2.08, 2.17], "C5–Ru(s)": [2.04, 2.21]}, "own_bonds_Å": {"C1–C2": 1.45, "C2–H3": 1.1, "C2–C4": 1.43, "C4–C5": 1.39, "C5–H6": 1.09}, "bader_charge_e": -1.02, "bader_charges_e": {"C1": -0.56, "C2": -0.03, "H3": 0.07, "C4": -0.31, "C5": -0.27, "H6": 0.09}, "work_function_eV": {"clean": 5.2, "with_it": 4.79}, "d_band_centre_of_the_bonded_atoms_when_clean_eV": -1.38, "largest_move_of_a_slab_atom_Å": 0.13, "wavenumbers_cm-1": "217 260 281 328 416 432 459 536 589 687 819 928 972 1098 1231 1454 3008 3054", "poses_and_their_eV_above_it_on_the_structures_mesh": [["C to 4 Ru; C to 1 Ru; C to 2 Ru (×2)", 0.0], ["C to 3 Ru; C to 1 Ru; C to 2 Ru (×2)", 0.15], ["C to 4 Ru; C to 1 Ru; C to 2 Ru (×2)", 0.16], ["C to 3 Ru (×2); C to 1 Ru; C to 2 Ru", 0.18]], "structure_Å": "C1 0.00 0.00 0.89; C2 0.80 0.76 1.84; H3 0.35 1.39 2.61; C4 2.19 0.86 1.55; C5 3.39 1.55 1.70; H6 4.07 1.55 2.56; Ru(s) 1.14 1.44 -0.26; Ru(s) 1.14 -1.33 -0.27; Ru(s) -1.52 1.43 0.02; Ru(s) -1.47 -1.29 0.09; Ru(s) 3.41 0.01 0.10; Ru(s) 3.41 2.83 0.11"}, "run_times": ["a search for a fragment's poses with the learned potential PET-MAD (62 atoms): 270 s on 16 vCPUs (AMD EPYC).", "relaxations with a learned potential, and not DFT (62 atoms): 22 s on one shared H100.", "rev-vdW-DF2 relaxation of a slab, 6 runs (56 to 62 atoms): 27 to 121 s each on 16 vCPUs (AMD EPYC, Intel Xeon).", "rev-vdW-DF2 single point on a slab, with a search for lower electronic states, 3 runs (56 to 62 atoms): 19 to 224 s each on 16 vCPUs (AMD EPYC).", "r²SCAN+rVV10 single point on a slab, with a search for lower electronic states, 2 runs (56 to 62 atoms): 134 to 275 s each on 16 vCPUs (AMD EPYC, Intel Xeon).", "optB88-vdW single point on a slab, with a search for lower electronic states, 2 runs (56 to 62 atoms): 40 to 45 s each on 16 vCPUs (AMD EPYC).", "RPBE single point on a slab, with a search for lower electronic states, 2 runs (56 to 62 atoms): 65 to 71 s each on 16 vCPUs (Intel Xeon).", "rev-vdW-DF2 force constants of an adsorbate by finite differences in the DFT code (62 atoms): 922 s on 16 vCPUs (Intel Xeon)."]}